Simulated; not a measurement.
{"formula": "Ti3Pt2Si3", "space_group": "Cmcm", "property": "electric field gradients and quadrupole couplings", "method": {"name": "r²SCAN", "program": "dft", "known_error": "These runs use's own PAW data, which differ from the ground state's."}, "notes": ["The gradients are for atoms at rest. Vzz is the tensor's principal value of largest size. A coupling is the size of eQVzz/h, for the isotope's tabulated quadrupole moment Q (Stone, IAEA, INDC(NDS)-0833, 2021). A site's number counts its element's sites in the structure's order.", "Spin–orbit coupling is left out, which can move the gradients at and beside Pt. In our tests it moved some heavy elements' by next to nothing, and Bi's in Bi₂Se₃ by over half.", "We haven't compared a gradient at Pt with measurement, so the known error doesn't cover it."], "caution": "Some of these results are doubtful; see the notes after them.", "values": {"sites": {"Ti1": {"Vzz_1e21_V_per_m2": -2.86, "asymmetry": 0.01, "isotope": "49Ti", "quadrupole_coupling_size_MHz": 17.1, "highest_NQR_line_MHz": 3.66}, "Ti2": {"Vzz_1e21_V_per_m2": -1.53, "asymmetry": 0.17, "isotope": "49Ti", "quadrupole_coupling_size_MHz": 9.11, "highest_NQR_line_MHz": 1.95}, "Pt": {"Vzz_1e21_V_per_m2": -11.0, "asymmetry": 0.67, "Vzz_axis": "along b"}, "Si1": {"Vzz_1e21_V_per_m2": -1.77, "asymmetry": 0.91}, "Si2": {"Vzz_1e21_V_per_m2": -0.99, "asymmetry": 0.3}}}, "structure": {"cell": {"a": 3.808, "b": 10.078, "c": 12.537}, "sites": [["Ti", "4c", 0, 0.1385, 0.25], ["Ti", "8f", 0, 0.44, 0.1215], ["Pt", "8f", 0, 0.2746, 0.5934], ["Si", "4c", 0, 0.8646, 0.25], ["Si", "8f", 0, 0.1001, 0.0427]], "relaxed_in": "r²SCAN", "starting_structure": "a guess, made by putting other elements into a known structure and scaling its cell"}, "ground_state": {"method": "r²SCAN", "program": "dft", "energy_above_hull_meV_per_atom": 68, "magnetic_order": "none"}, "notes_on_the_results": {"notes": ["By Löwdin's projections in the DFT code, Pt's d orbitals hold 8.96 electrons, and dxy + dx²−y² − (dxz + dyz)/2 − dz² is +0.05, with z along the axis of Vzz. These counts move charge from anions to cations, so they compare only between sites with like neighbours, and to about 0.03 electron. A positive imbalance makes Vzz more positive, but uneven p orbitals, which aren't counted, often outweigh it.", "The gradient at Pt is what is left of large parts that cancel.", "At Ti1, Ti2, Si1 and Si2, a coarser mesh of k-points may change the gradient by up to a quarter, or by 0.04 × 10²¹ V/m² where it is small.", "Where the asymmetry is near 1, Vzz's sign and axis say little."]}, "run_times": {"this_property": ["r²SCAN single point with electric field gradients (16 atoms, 882 k-points): 1.8 min on 4 vCPUs (Intel Xeon).", "r²SCAN single point with electric field gradients on a coarser k-mesh as a check (16 atoms, 450 k-points): 1.9 min on 4 vCPUs (Intel Xeon).", "r²SCAN single point (16 atoms, 450 k-points): 15 s on 16 vCPUs (AMD EPYC).", "Together these used 19 vCPU-minutes."]}}